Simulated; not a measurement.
{"formula": "Fr2NaCeBr6", "space_group": "Fm-3m", "property": "effective masses", "method": {"name": "r²SCAN+U without spin–orbit coupling or phonons, as the bare bands' conductivity masses, averaged over each edge's carriers at 300 K", "program": "The DFT code and BoltzTraP2 26.3.1"}, "notes": ["The distance to the next band is the least at one k-point, among the states within 0.1 eV of the edge.", "A density-of-states mass is that of one band with both spins which would hold as many carriers.", "Spin–orbit coupling on its heavy atoms can change the masses markedly.", "The moments are held in their order, which a real crystal may have lost at 300 K. Another order, even of nearly the same energy, can halve or double a heavy mass.", "Values are capped at 50 mₑ. A heavier mass is only rough, and the interpolation's noise can make it far too light.", "These masses can depend strongly on the U, and with the same U two codes differed by a quarter in one of our tests. Real carriers in such a crystal may hop as small polarons, which are left out.", "The remaining notes are on the crystal's structure and ground state.", "Nearly all the compounds of Fr from which the hull is built are copies of like elements' compounds, so a missing competing phase is likelier than usual.", "In our tests on UO₂, CeO₂ and CeF₃, the gap in r²SCAN+U was about 1 to 3 eV too narrow (against the measured gaps in Chen and Kaltsoyannis, J. Phys. Chem. C 126, 11426, 2022; Lukens et al., Chemical Science, 2023; and Itoh et al., Journal of Luminescence, 2009).", "r²SCAN+U can choose the wrong magnetic order, or give one to a crystal that really has none."], "caution": "Some of these results are doubtful; see the notes after them.", "values": {"electron_mass_mₑ": "over 50", "electron_density_of_states_mass_mₑ": 17, "effective_density_of_conduction_states_at_300_K_per_cm3": 1.8e+21, "conduction_bottom_at": "L", "distance_to_the_next_conduction_band_of_its_spin_eV": 0.0, "distance_to_the_conduction_bottom_of_the_other_spin_eV": 0.88, "hole_mass_mₑ": "over 50", "hole_density_of_states_mass_mₑ": 21, "effective_density_of_valence_states_at_300_K_per_cm3": 2.5e+21, "valence_top_at": "W", "distance_to_the_next_valence_band_of_its_spin_eV": 1.44, "distance_to_the_valence_top_of_the_other_spin_eV": 1.45}, "structure": {"cell": {"a": 11.59}, "sites": [["Fr", "8c", 0.25, 0.25, 0.25], ["Na", "4a", 0, 0, 0], ["Ce", "4b", 0.5, 0.5, 0.5], ["Br", "24e", 0.2501, 0, 0]], "relaxed_in": "r²SCAN+U (U = 1 eV on Ce)", "starting_structure": "a guess, made by putting other elements into another crystal's structure, with its cell estimated from like compounds, by learned potentials and a fit to DFT's volumes"}, "ground_state": {"method": "r²SCAN+U", "program": "dft", "energy_above_hull_meV_per_atom": 0, "magnetic_order": "ferromagnetic", "kind_of_order_is_decided_in_this_method": false}, "notes_on_the_results": {"notes": ["Electrons, whose edge lies at L: 50 mₑ in all directions. Their density-of-states mass, that of one band with both spins which would hold as many carriers as all their valleys do, is 17.4 mₑ. At the edge's own wavevector, the next band of its spin lies 0.07 eV higher. Among the states within 0.1 eV of the edge, that vertical distance falls to zero. The other spin's edge lies about 0.88 eV higher.", "The valence band comes within 0.02 eV of its top at L too.", "Holes, whose edge lies at W: 40000 mₑ in all directions. Their band comes within 0.02 eV of that edge at L, where the gap counts as direct. Their density-of-states mass, that of one band with both spins which would hold as many carriers as all their valleys do, is 21.5 mₑ. At the edge's own wavevector, the next band of its spin lies 1.66 eV lower. Among the states within 0.1 eV of the edge, that vertical distance falls to about 1.44 eV. The other spin's edge lies about 1.45 eV lower.", "The gap of these bands, 2.12 eV, is well under HSE06's, 4.81, so their edges may be other states than the real ones, or have other shapes.", "The conduction band may be cerium's 4f, which r²SCAN misplaces.", "The interpolation failed our checks on a uniform k-mesh of 125 points, so these masses are from one of 343, with any finer points near the band edges.", "A check of the slopes at some points suggests that the interpolation makes the holes about 10% too light.", "The remaining notes are on the crystal's structure and ground state.", "The magnetic order is undecided, since the lowest states are too close to rank with confidence. The spins lie 8.2 Å or more apart and hardly couple, so they would be paramagnetic at all but the lowest temperatures."], "on_the_method": {"known_error": "We have no test on magnets or on bands as narrow as its electrons' and holes', whose masses depend strongly on the functional and the U, and whose real carriers often hop as small polarons."}}, "run_times": {"this_property": ["r²SCAN+U single point with band energies, 3 runs (10 atoms, 128 k-points, spin-polarised): from 25 s to 27 s (both of those: bands at 1 k-point) on 4 vCPUs (AMD EPYC), summing to 78 s.", "r²SCAN+U single point with band energies, 7 runs (10 atoms, 128 k-points, spin-polarised): from 12 s (bands at 32 k-points) to 56 s (bands at 320 k-points) on 16 vCPUs, summing to 4.0 min.", "BoltzTraP2, band interpolation and Boltzmann transport, 2 runs (10 atoms, 4 bands): 3 s (18 irreducible k-points) and 3 s (59 irreducible k-points) on 4 vCPUs (Intel Xeon).", "Together these used 70 vCPU-minutes."]}}